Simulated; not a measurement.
{"formula": "Zr4CoAl", "space_group": "P4/mcc", "property": "plasma frequency and Fermi velocity", "method": {"name": "r²SCAN", "program": "The DFT code and BoltzTraP2 26.3.1", "known_error": "In our tests on 28 metals, its plasma frequencies missed the measured ones by 13% in the median and were mostly too high, most of all in the magnets Fe and FeSn, at 1.7 and 2.6 times the measured."}, "notes": ["BoltzTraP2 interpolated the bands from 768 irreducible k-points. The sums over the Fermi surface are at 300 K, without spin–orbit coupling. The plasma frequency is Drude's, unscreened. All electrons are taken to have one mean free path λ, which isn't calculated. Correlations that make electrons heavier are left out.", "These are the figures of the magnetic order that is given, and can change much with that order.", "The remaining notes are on the crystal's structure and ground state.", "r²SCAN puts the magnetic metals Cr, Fe and Co too low in energy beside many of their compounds, so one that has been made can seem unstable, most of all where that element is among its competing phases."], "caution": "The crystal's structure or ground state is in some doubt; see the notes after the results.", "structure": {"cell": {"a": 6.602, "c": 5.447}, "sites": [["Zr", "8m", 0.1474, 0.3222, 0], ["Co", "2a", 0, 0, 0.25], ["Al", "2c", 0.5, 0.5, 0.25]], "relaxed_in": "r²SCAN", "starting_structure": "a calculated one from the Alexandria database"}, "values": {"plasma_frequency_eV": 2.15, "rms_fermi_velocity_1e5_m_per_s": 1.84, "resistivity_times_mean_free_path_1e-16_ohm_m2": 22.0, "lowest_plasma_frequency_eV": 2.03, "highest_plasma_frequency_eV": 2.36, "resistivity_times_mean_free_path_along_best_axis_1e-16_ohm_m2": 18.9, "resistivity_times_mean_free_path_along_worst_axis_1e-16_ohm_m2": 23.9}, "ground_state": {"method": "r²SCAN", "program": "dft", "energy_above_hull_meV_per_atom": 72, "magnetic_order": "antiferromagnetic"}, "notes_on_the_results": {"notes": ["The plasma frequency is 2.03 eV in the ab plane and 2.36 along c, with a root mean square of 2.15. On their own k-mesh, these sums have 1.04 states per eV and atom at the Fermi level.", "The resistivity times λ is 23.9 × 10⁻¹⁶ Ω m² in the ab plane and 18.9 along c, with a harmonic mean of 22.0.", "The remaining notes are on the crystal's structure and ground state.", "DFT often gives a metal weak moments that the real one lacks, so this one's may not be real."]}, "run_times": {"this_property": ["r²SCAN single point with band energies, 11 runs (24 atoms, 180 k-points, spin-polarised): from 39 s (bands at 27 k-points) to 4.5 min (bands at 320 k-points) on 16 vCPUs, summing to 26 min.", "BoltzTraP2, band interpolation and Boltzmann transport, 5 runs (24 atoms): from 4 s (38 bands, 27 irreducible k-points) to 16 s (38 bands, 768 irreducible k-points) on 4 vCPUs, summing to 41 s.", "Together these used 6.9 vCPU-hours."]}}